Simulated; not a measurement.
{"fragment": "SiN(CH3)2", "formula": "SiC2H6N", "face": "NbSi₂(10-12)", "about": "Part of a network of reactions for the thermal atomic layer deposition of NbSi2 on itself. The slab was cut from the crystal at rev-vdW-DF2's lattice (a = 4.810, c = 6.607 Å), and is 7.6 Å thick, with its lowest 52% of atoms held and Si outermost. In rev-vdW-DF2 it had the lowest surface energy, by only 1 to 3%, of 24 endings of 6 low-index faces that aren't polar, each in its smallest cell, at chemical potentials midway between those of the film's equilibria with its two neighbouring solids. In rev-vdW-DF2's tests of this slab with Cl, CO and an adatom, a finer k-mesh than the energies' moved an energy of adsorption by up to 0.006 eV (0.5%), a wider cell (where the site was the same) by 0.01 eV (1.0%), and more held layers by 0.03 eV (2.5%), where the percentages are of those energies' mean size.", "method": "Plane-wave PAW DFT. rev-vdW-DF2 made the structures and vibrations, from starts that learned potentials proposed, and r²SCAN+rVV10, optB88-vdW and RPBE are single points on those structures. optB88-vdW is close kin to rev-vdW-DF2, so their agreement shows little, and RPBE has no dispersion, so it binds large fragments too weakly. A star marks what is adsorbed. Each fragment is alone in its cell on a clean face, where a film that grows is crowded and rough. Energies are electronic, with no zero-point energy unless they say so. The slab is Nb27Si60, with its lowest 45 atoms held, in a cell of 1.53 nm² by 25 Å, with a dipole correction. Its k-mesh is 2×2 shifted for structures and 3×3 shifted for energies, which are extrapolated from a Gaussian smearing of 0.2 eV. Each energy had a search for lower electronic states. rev-vdW-DF2's also tested for a magnet, and the other methods have spin only where it found one. Free molecules and solids were relaxed in rev-vdW-DF2 too, in cells and meshes of their own, and each method has one cutoff for them and the slab. Atoms count as bonded within 1.22 times the sum of their covalent radii plus 0.1 Å, and hollows of different stacking aren't told apart. Wavenumbers are with the slab held still, so by the reduced mass the stretch of a bond to one of its atoms is too low, by up to about half where that atom is much the lighter.", "search": "The learned potential PET-MAD relaxed 112 starts, which were made by docking it at random sites. It then tried 64 changes to the lowest. Another learned potential relaxed 144 more starts. DFT relaxed 5 of the proposed structures.", "known_errors": ["Against 9 binding energies of H, O and small molecules on Ru, Rh and Ir, derived from measurements, the mean absolute error was 0.33 eV (29% of the mean size) in rev-vdW-DF2, 0.49 (43%) in r²SCAN+rVV10, 0.33 (29%) in optB88-vdW and 0.29 (25%) in RPBE. In rev-vdW-DF2, all of them were too strong. RPBE's error is mostly that of NH₃ and two alkanes, which it binds too weakly or not at all. In rev-vdW-DF2, 7 differences between them of over 0.2 eV (0.61 on average) were 25% off, and 100% had the right sign. So rev-vdW-DF2 missed our pass mark (0.2 eV and 25%, with differences under 50% off and 85% right in sign). Trends between faces are barely tested. No measured case had a halogen, a precursor or a large ligand, or was on Mo or a compound.", "A random 75 early fragments were searched again, about three times as hard and from another seed. In rev-vdW-DF2 that found a state over 0.1 eV lower (3% of a mean formation energy) in 6 of them, by at most 0.8 eV. The larger ones among them had had about 50 to 65 starts on PET-MAD, where later ones have 112."], "first_starts_that_became_something_else_on_PET-MAD": {"N(CH3)2* + Si*": 6}, "formation_energy_eV": {"reaction": "2 CH4(g) + NH3(g) + SiH4(g) → SiN(CH3)2* + 4.5 H2(g)", "rev-vdW-DF2": 0.38, "r²SCAN+rVV10": 0.64, "optB88-vdW": 0.49, "RPBE": 1.41, "range": "1.03 eV, 141% of their mean size (0.26 eV without RPBE)", "signs": "agree"}, "in_rev-vdW-DF2": {"bonded": "Si to 2 Nb and 2 Si", "bonds_to_the_slab_Å": {"Si10–Si(s)": [2.52, 2.63], "Si10–Nb(s)": [2.6, 2.67]}, "own_bonds_Å": {"C1–N5": 1.46, "N5–C6": 1.46, "N5–Si10": 1.71}, "bader_charge_e": -0.03, "bader_charges_e": {"C1": 0.35, "N5": -1.45, "C6": 0.35, "Si10": 0.66}, "work_function_eV": {"clean": 4.98, "with_it": 4.35}, "d_band_centre_of_the_bonded_atoms_when_clean_eV": 0.62, "largest_move_of_a_slab_atom_Å": 0.08, "wavenumbers_cm-1": "46 55 59 85 160 165 194 196 275 341 376 674 978 1048 1072 1120 1159 1270 1395 1419 1421 1432 1442 1465 2894 2899 2936 2943 3010 3011", "poses_and_their_eV_above_it_on_the_structures_mesh": [["Si to 2 Nb and 2 Si", 0.0], ["Si to 2 Nb and 2 Si", 0.02]], "structure_Å": "C1 0.00 0.00 3.51; H2 0.76 0.56 4.08; H3 -0.71 -0.45 4.22; H4 0.50 -0.81 2.96; N5 -0.69 0.88 2.58; C6 -1.41 1.98 3.22; H7 -1.91 2.60 2.46; H8 -2.18 1.59 3.91; H9 -0.72 2.62 3.79; Si10 -0.65 0.67 0.88; Nb(s) -0.41 2.36 -1.18; Nb(s) 1.00 -0.53 -0.74; Si(s) -2.74 1.28 -0.38; Si(s) -1.32 -1.69 -0.06"}, "run_times": ["a search for a fragment's poses with the learned potential PET-MAD (97 atoms): 617 s on 16 vCPUs (Intel Xeon).", "relaxations with a learned potential, and not DFT (97 atoms): 34 s on one shared H100.", "rev-vdW-DF2 relaxation of a slab, 6 runs (87 to 97 atoms): 33 to 1,009 s each on 16 vCPUs (AMD EPYC, Intel Xeon).", "rev-vdW-DF2 single point on a slab, with a search for lower electronic states, 3 runs (87 to 97 atoms): 16 to 192 s each on 16 vCPUs (AMD EPYC).", "r²SCAN+rVV10 single point on a slab, with a search for lower electronic states, 2 runs (87 to 97 atoms): 89 to 135 s each on 16 vCPUs (AMD EPYC).", "optB88-vdW single point on a slab, with a search for lower electronic states, 2 runs (87 to 97 atoms): 42 to 48 s each on 16 vCPUs (AMD EPYC).", "RPBE single point on a slab, with a search for lower electronic states, 2 runs (87 to 97 atoms): 24 to 112 s each on 16 vCPUs (AMD EPYC, Intel Xeon).", "rev-vdW-DF2 force constants of an adsorbate by finite differences in the DFT code, 2 runs (97 atoms): 400 to 648 s each on 16 vCPUs (AMD EPYC, Intel Xeon)."]}